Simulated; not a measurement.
{"formula": "Rb2CdCr2O8·2H2O", "space_group": "P-1", "property": "electric field gradients and quadrupole couplings", "method": {"name": "r²SCAN", "program": "dft", "known_error": "In our tests on 74 crystals, 83 quadrupole couplings of various elements lay typically 10% from the measured ones, and within 25% four times in five, though small ones can be far off."}, "notes": ["The gradients are for atoms at rest. Vzz is the tensor's principal value of largest size. A coupling is the size of eQVzz/h, for the isotope's tabulated quadrupole moment Q (Stone, IAEA, INDC(NDS)-0833, 2021). A site's number counts its element's sites in the structure's order.", "Our tests had no ²H. Where water or a CH₃, NH₃ or NH₄ group turns, a measured coupling is an average, and can be far smaller.", "The remaining notes are on the crystal's structure and ground state.", "In a chromate or an alkali metal's vanadate, the gap in r²SCAN can be too wide, as four were by 15 to 23% in our tests."], "caution": "Some of these results are doubtful; see the notes after them.", "structure": {"cell": {"a": 6.818, "b": 7.713, "c": 11.365, "alpha": 72.77, "beta": 75.24, "gamma": 69.06}, "sites": [["Rb", "2i", 0.2001, 0.2474, 0.0981], ["Rb", "2i", 0.2644, 0.73, 0.4215], ["Cd", "2i", 0.2489, 0.031, 0.7532], ["Cr", "2i", 0.2689, 0.2232, 0.4154], ["Cr", "2i", 0.2661, 0.7713, 0.0756], ["O", "2i", 0.0604, 0.3815, 0.3612], ["O", "2i", 0.1073, 0.8812, 0.1863], ["O", "2i", 0.1505, 0.6482, 0.0403], ["O", "2i", 0.19, 0.098, 0.5536], ["O", "2i", 0.2499, 0.7214, 0.7689], ["O", "2i", 0.2817, 0.3269, 0.7247], ["O", "2i", 0.3218, 0.9338, 0.9505], ["O", "2i", 0.393, 0.0792, 0.3183], ["O", "2i", 0.4315, 0.3286, 0.4256], ["O", "2i", 0.4901, 0.6336, 0.1248], ["H", "2i", 0.1544, 0.4347, 0.7064], ["H", "2i", 0.3154, 0.6299, 0.8386], ["H", "2i", 0.3431, 0.3481, 0.7866], ["H", "2i", 0.3588, 0.6923, 0.6955]], "relaxed_in": "r²SCAN", "starting_structure": "a calculated one from the Materials Project"}, "values": {"sites": {"Rb1": {"Vzz_1e21_V_per_m2": 1.49, "asymmetry": 0.65, "Vzz_axis": "at 56° to its shortest bond (to O)", "isotope": "87Rb", "quadrupole_coupling_size_MHz": 4.8, "highest_NQR_line_MHz": 2.56}, "Rb2": {"Vzz_1e21_V_per_m2": -2.88, "asymmetry": 0.87, "Vzz_axis": "at 28° to its shortest bond (to O)", "isotope": "87Rb", "quadrupole_coupling_size_MHz": 9.29, "highest_NQR_line_MHz": 5.2}, "Cd": {"Vzz_1e21_V_per_m2": 0.96, "asymmetry": 0.45}, "Cr1": {"Vzz_1e21_V_per_m2": 0.83, "asymmetry": 0.08, "isotope": "53Cr", "quadrupole_coupling_size_MHz": 3.01, "highest_NQR_line_MHz": 1.5}, "Cr2": {"Vzz_1e21_V_per_m2": -0.77, "asymmetry": 0.63, "isotope": "53Cr", "quadrupole_coupling_size_MHz": 2.78, "highest_NQR_line_MHz": 1.48}, "O1": {"Vzz_1e21_V_per_m2": 3.54, "asymmetry": 0.28, "isotope": "17O", "quadrupole_coupling_size_MHz": 2.19, "highest_NQR_line_MHz": 0.648}, "O2": {"Vzz_1e21_V_per_m2": 4.47, "asymmetry": 0.13, "isotope": "17O", "quadrupole_coupling_size_MHz": 2.77, "highest_NQR_line_MHz": 0.828}, "O3": {"Vzz_1e21_V_per_m2": 2.5, "asymmetry": 0.6, "isotope": "17O", "quadrupole_coupling_size_MHz": 1.54, "highest_NQR_line_MHz": 0.437}, "O4": {"Vzz_1e21_V_per_m2": 4.51, "asymmetry": 0.38, "isotope": "17O", "quadrupole_coupling_size_MHz": 2.79, "highest_NQR_line_MHz": 0.815}, "O5": {"Vzz_1e21_V_per_m2": -12.0, "asymmetry": 0.9, "isotope": "17O", "quadrupole_coupling_size_MHz": 7.45, "highest_NQR_line_MHz": 2.0}, "O6": {"Vzz_1e21_V_per_m2": -13.3, "asymmetry": 0.77, "isotope": "17O", "quadrupole_coupling_size_MHz": 8.21, "highest_NQR_line_MHz": 2.25}, "O7": {"Vzz_1e21_V_per_m2": 4.44, "asymmetry": 0.13, "isotope": "17O", "quadrupole_coupling_size_MHz": 2.75, "highest_NQR_line_MHz": 0.821}, "O8": {"Vzz_1e21_V_per_m2": 4.46, "asymmetry": 0.33, "isotope": "17O", "quadrupole_coupling_size_MHz": 2.76, "highest_NQR_line_MHz": 0.811}, "O9": {"Vzz_1e21_V_per_m2": 3.11, "asymmetry": 0.76, "isotope": "17O", "quadrupole_coupling_size_MHz": 1.93, "highest_NQR_line_MHz": 0.53}, "O10": {"Vzz_1e21_V_per_m2": 3.86, "asymmetry": 0.32, "isotope": "17O", "quadrupole_coupling_size_MHz": 2.39, "highest_NQR_line_MHz": 0.702}, "H1": {"Vzz_1e21_V_per_m2": 3.44, "asymmetry": 0.12, "isotope": "2H", "quadrupole_coupling_size_MHz": 0.237, "highest_NQR_line_MHz": 0.185}, "H2": {"Vzz_1e21_V_per_m2": 3.78, "asymmetry": 0.07, "isotope": "2H", "quadrupole_coupling_size_MHz": 0.261, "highest_NQR_line_MHz": 0.201}, "H3": {"Vzz_1e21_V_per_m2": 3.38, "asymmetry": 0.12, "isotope": "2H", "quadrupole_coupling_size_MHz": 0.233, "highest_NQR_line_MHz": 0.182}, "H4": {"Vzz_1e21_V_per_m2": 3.21, "asymmetry": 0.11, "isotope": "2H", "quadrupole_coupling_size_MHz": 0.222, "highest_NQR_line_MHz": 0.172}}}, "ground_state": {"method": "r²SCAN", "program": "dft", "energy_above_hull_meV_per_atom": 0, "magnetic_order": "none"}, "notes_on_the_results": {"notes": ["Where the asymmetry is near 1, Vzz's sign and axis say little."]}, "run_times": {"this_property": ["r²SCAN single point with electric field gradients (38 atoms, 90 k-points): 24 s on 16 vCPUs (AMD EPYC)."]}}